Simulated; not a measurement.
{"formula": "BaNb2O6", "space_group": "P-31m", "property": "band gap under pressure", "method": {"name": "r²SCAN, from cells of slightly less and more volume with the shape and atoms relaxed, at 0 K", "program": "dft", "known_error": "In our tests of r²SCAN on nine mostly stiff crystals without moments, the gap's dE/d ln V was on average 1.0 eV from the measured one and its dE/dP 7 meV per GPa, though a soft crystal's error per GPa can be many times that."}, "notes": ["The remaining notes are on the crystal's structure and ground state.", "In a wide-gap oxide of Ti, V, Nb, Ta, Mo or W, the gap in r²SCAN is typically 0 to 15% below the measured edge of absorption, by our tests."], "caution": "Some of these results are doubtful; see the notes after them.", "structure": {"cell": {"a": 5.352, "c": 5.664}, "sites": [["Ba", "1a", 0, 0, 0], ["Nb", "2d", "1/3", "2/3", 0.5], ["O", "6k", 0.3973, 0, 0.3016]], "relaxed_in": "r²SCAN", "starting_structure": "a calculated one from the Open Quantum Materials Database"}, "values": {"gap_slope_with_pressure_meV_per_GPa": 5.2, "gap_slope_with_log_volume_eV": -0.41, "least_direct_gap_slope_with_log_volume_eV": -0.38, "hydrostatic_bulk_modulus_GPa": 80.3}, "ground_state": {"method": "r²SCAN", "program": "dft", "energy_above_hull_meV_per_atom": 16, "band_gap_eV": 3.86, "magnetic_order": "none"}, "notes_on_the_results": {"notes": ["With 2% less and more volume (steps of 0.02 in ln V), and the shape and atoms relaxed, the pressure changes by +1.66 and −1.55 GPa, which is a bulk modulus of 80.3 GPa. Each 1% of volume changes a by 0.13% and c by 0.73%.", "The r²SCAN gap changes by +9 meV when squeezed and by −8 meV when stretched, so dE/d ln V is −0.41 eV and dE/dP is 5.2 meV per GPa.", "The least direct gap changes by +6 meV when squeezed and by −9 meV when stretched, so its dE/d ln V is −0.38 eV and its dE/dP is 4.8 meV per GPa.", "A slope of under 1 eV in the volume is within the method's error, so even its sign is unsure.", "The remaining notes are on the crystal's structure and ground state.", "The crystal lies 16 meV per atom above another structure of this formula, a measured one (COD 1534920) in space group P2_1/c."]}, "run_times": {"this_property": ["r²SCAN relaxation in a fixed cell, 5 runs (9 atoms, 7×7×7 k-mesh): from 9 s (1 step) to 11 s (2 steps) on 16 vCPUs (AMD EPYC), summing to 49 s.", "r²SCAN single point with band energies, 3 runs (9 atoms, 81 k-points, bands at 41 k-points): 7 to 10 s each on 4 vCPUs (AMD EPYC), summing to 26 s.", "Together these used 15 vCPU-minutes."]}}